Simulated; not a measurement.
{"formula": "C17H18ClNO", "space_group": "P-1", "property": "refractive index and optical absorption", "method": {"name": "r²SCAN+rVV10 by independent particles, moved to HSE06's gap, without excitons, local fields, phonons or spin–orbit coupling", "program": "dft", "known_error": "In our tests on three crystals of molecules or rare-gas atoms the refractive index was 6 to 9% too high, partly because their relaxed cells are denser than the measured ones."}, "notes": ["Local fields, which are strong in a molecule or a molecular ion, would lower the index most along its bonds, and can halve the birefringence, though they hardly changed a carbonate's.", "The onsets rest on HSE06's gap, which is too narrow in such crystals, and leave out excitons, which lower a real edge and so take back much of that error, or reverse it. In our two tests, that gap lay 0.3 and 0.4 eV above the measured edge of absorption.", "Coordinates of k are in the reciprocal axes of the conventional cell.", "The remaining notes are on the crystal's structure and ground state.", "In a crystal of molecules, the gap in r²SCAN+rVV10 was typically 35 to 45% narrower than by G₀W₀ in our tests."], "structure": {"cell": {"a": 8.159, "b": 8.998, "c": 10.036, "alpha": 83.77, "beta": 89.72, "gamma": 75.25}, "sites": [["C", "2i", 0.0176, 0.2508, 0.0333], ["C", "2i", 0.0112, 0.0782, 0.2355], ["C", "2i", 0.0845, 0.1139, 0.1152], ["C", "2i", 0.1344, 0.8189, 0.7262], ["C", "2i", 0.1284, 0.6474, 0.9278], ["C", "2i", 0.1739, 0.2255, 0.4892], ["C", "2i", 0.2045, 0.6833, 0.8086], ["C", "2i", 0.2391, 0.4278, 0.6188], ["C", "2i", 0.2992, 0.2582, 0.5874], ["C", "2i", 0.3094, 0.1488, 0.7166], ["C", "2i", 0.3617, 0.5229, 0.2377], ["C", "2i", 0.377, 0.4702, 0.6894], ["C", "2i", 0.3901, 0.7206, 0.4018], ["C", "2i", 0.4508, 0.598, 0.3193], ["C", "2i", 0.4614, 0.2977, 0.0903], ["C", "2i", 0.4746, 0.2319, 0.5231], ["C", "2i", 0.48, 0.412, 0.1813], ["H", "2i", 0.0467, 0.2452, 0.5302], ["H", "2i", 0.0772, 0.276, 0.9398], ["H", "2i", 0.0681, -0.028, 0.2984], ["H", "2i", 0.1242, 0.4435, 0.6785], ["H", "2i", 0.1918, 0.8426, 0.6312], ["H", "2i", 0.167, 0.2991, 0.3941], ["H", "2i", 0.183, 0.1563, 0.7563], ["H", "2i", 0.2127, 0.1051, 0.4675], ["H", "2i", 0.1852, 0.5413, 0.9906], ["H", "2i", 0.2038, 0.5047, 0.525], ["H", "2i", 0.226, 0.548, 0.224], ["H", "2i", 0.3278, 0.3011, 0.0788], ["H", "2i", 0.3622, 0.029, 0.6969], ["H", "2i", 0.3891, 0.1737, 0.7939], ["H", "2i", 0.4605, 0.2984, 0.4235], ["H", "2i", 0.4725, 0.8201, 0.8696], ["H", "2i", 0.4765, 0.8897, 0.4926], ["H", "2i", 0.512, 0.3203, -0.009], ["O", "2i", 0.2384, 0.7812, 0.416], ["N", "2i", 0.3599, 0.5822, 0.7732], ["Cl", "2i", 0.2643, 0.9836, 0.0659]], "relaxed_in": "r²SCAN+rVV10", "starting_structure": "a measured one from the Crystallography Open Database"}, "values": {"refractive_index_at_long_wavelengths": 1.74, "electronic_permittivity": 3.01, "refractive_index_at_589_nm": 1.78, "refractive_index_at_589_nm_by_polarisation": {"at 33° from b": 1.66, "at 25° from c": 1.7, "at 50° from a": 1.96}, "birefringence_at_long_wavelengths": 0.261, "birefringence_at_589_nm": 0.3, "abbe_number": 25, "onset_of_direct_absorption_at_1_per_μm_eV": 4.21, "onset_above_band_gap_eV": 0.04, "onset_of_direct_absorption_at_10_per_μm_eV": 4.28, "direct_absorption_at_589_nm_per_μm": 0, "efficiency_of_an_ideal_solar_cell_0.5_μm_thick_by_direct_absorption_percent": 0.0}, "ground_state": {"method": "r²SCAN+rVV10", "program": "dft", "energy_above_hull_meV_per_atom": 179, "magnetic_order": "none"}, "notes_on_the_results": {"notes": ["Every transition is moved up by 0.81 eV, which makes the least direct gap 4.21 eV, as in HSE06. The band gap in HSE06 is 4.17 eV, and without phonons nothing is absorbed between the two.", "The transition across r²SCAN+rVV10's least direct gap, at a point near k = (0.13, 0, −0.37), is weak: its Kane energy 2|p|²/m is 0.28 eV, as a mean over polarisations. The first transition at that point whose mean Kane energy is 1 eV or more lies 1.39 eV higher. But absorption is strong just above that gap, so the transition across the least direct gap doesn't describe the edge.", "Some polarisation reaches 1 per μm at 4.21 eV, and at 5.41 eV all of them do, a spread of 1.20 eV. The first polarisation lies at 35° from a and the last at 19° from a, 53° apart.", "Up to 11 eV, the mean ε₂, smoothed by 0.1 eV, has peaks of 1.6 at 4.5 eV, 4.9 at 5.8 eV and 0.93 at 7.0 eV.", "The remaining notes are on the crystal's structure and ground state.", "Its volume ends 7% smaller and its cell's c ends 7% shorter than in the measured structure from which it began. The calculation leaves out thermal and zero-point expansion."]}, "run_times": {"this_property": ["HSE06 single point with band energies (76 atoms, 8 k-points, bands at 7 k-points): 82 s on 32 vCPUs (Intel Xeon).", "r²SCAN+rVV10 single point with independent-particle optics (76 atoms, 32 k-points, 280 bands, k·p interpolation between the k-points): 84 s on 16 vCPUs (Intel Xeon).", "r²SCAN+rVV10 single point with independent-particle optics (76 atoms, 32 k-points, 1 k-point for the optics, 104 empty bands): 30 s on 16 vCPUs (AMD EPYC).", "Together these used 74 vCPU-minutes."]}}